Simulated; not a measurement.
{"formula": "Mo", "space_group": "Im-3m", "property": "surface energy and work function", "of": {"face": "(2 1 1)", "termination": "Mo, with Mo at 1.29 Å beneath it as cut"}, "method": {"name": "r²SCAN on a slab", "program": "dft", "known_error": "In our r²SCAN tests, work functions were 0.2 eV too low on average and up to 0.7 (37 faces of 16 crystals), and five elements' mean surface energies within 21% of measurement; compounds' are untested."}, "notes": ["The surface stress is rough: in our test on one face of a metal, it went from 0.8 to 1.9 N/m with the mesh and the thickness.", "The cut breaks 65.8 Mo–Mo (2.73 to 3.15 Å) bonds per nm², for the two new faces together.", "The slab is bare and stoichiometric. A learned potential (PET-OMat) chose its cut and starting positions, from which r²SCAN relaxed it. A reconstruction may have been missed, and no other thickness was tried."], "structure": {"cell": {"a": 3.151}, "sites": [["Mo", "2a", 0, 0, 0]], "relaxed_in": "r²SCAN", "starting_structure": "a measured one from the Crystallography Open Database", "slab": {"atoms": 12, "thickness_A": 15.4, "surface_cell": {"a": 2.73, "b": 4.46, "gamma": 90.0}}}, "values": {"surface_energy_J_per_m2": 3.13, "work_function_eV": 4.09, "tensile_surface_stress_averaged_over_directions_N_per_m": 2.5, "outer_atoms_move_out_from_slab_middle_A": {"Mo": -0.2}}, "measured": ["The measured work function is 4.6 ± 0.15 eV, at room temperature, by photoelectric yield, on a polycrystalline film (Eastman, Physical Review B, 1970).", "The measured work function is 4.45 eV, on the (100) face, on a single crystal (quoted by Tran et al., arXiv:1902.07811, 2019).", "The measured work function is 4.95 eV, on the (110) face, on a single crystal (quoted by Tran et al., arXiv:1902.07811, 2019).", "The measured work function is 4.52 eV, on the (111) face, on a single crystal (quoted by Tran et al., arXiv:1902.07811, 2019).", "The measured work function is 4.36 eV, on the (211) face, on a single crystal (quoted by Tran et al., arXiv:1902.07811, 2019).", "The measured mean surface energy is 3 J/m² (quoted by Gitzhofer et al., Materials, 2021).", "A measured value depends on the face, and on how clean and flat the surface was.", "Measured on Mo (bcc, Im-3m): mean surface energy 2.2 J/m².", "Measured on Mo (Im-3m): mean surface energy 2.6 J/m².", "Measured: work function 4.6 eV (bcc, single crystal, (211) face, clean surface, relative to the tip's average work function, probe-hole field emission microscopy).", "Measured: work function 4.36 eV ((211) face)."], "ground_state": {"method": "r²SCAN", "program": "dft", "energy_above_hull_meV_per_atom": 0, "magnetic_order": "none"}, "run_times": {"this_property": ["The learned potential PET-OMat, screening and relaxations of candidate slabs, 3 runs (at most 112 atoms): from 15 s (1 face) to 25 s (7 faces) on 16 vCPUs, summing to 56 s.", "r²SCAN relaxation in a fixed cell, 4 runs (cell with vacuum): from 9 s (7 atoms, 196 k-points, 5 steps) to 55 s (20 atoms, 81 k-points, 4 steps) on 16 vCPUs, summing to 1.8 min.", "r²SCAN single point, 6 runs: from 11 s (1 atom, 12,000 k-points) to 25 s (1 atom, 13,260 k-points) on 4 vCPUs (AMD EPYC), summing to 1.9 min.", "r²SCAN single point, 2 runs (cell with vacuum): 11 s (12 atoms, 260 k-points) and 13 s (20 atoms, 169 k-points) on 16 vCPUs (AMD EPYC).", "Together these used 57 vCPU-minutes.", "These runs were for 4 cuts of its faces together."]}}